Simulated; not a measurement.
{"formula": "Sr3OTe2", "space_group": "C2/c", "property": "band gap", "method": {"name": "HSE06, without phonons or spin–orbit coupling, but for the values that name the coupling", "program": "dft", "known_error": "In our tests on 150 semiconductors to which it gave 1 to 4 eV, HSE06 missed the measured gap by 0.3 eV on average, and was up to about 1 eV too narrow in ionic ones."}, "notes": ["The change that spin–orbit coupling makes to the gap is from HSE06 made self-consistent with it.", "HSE06's band edges weren't searched for again with the coupling, so its gap with that may really be narrower.", "In our tests on 16 gaps under 4 eV, HSE06 with the coupling was 0.2 eV narrower than measured on average, and it can be 1 eV narrower in an ionic crystal."], "caution": "The crystal's structure or ground state is in some doubt; see the notes after the results.", "values": {"band_gap_eV": 3.27, "gap_type": "direct", "valence_top_at": "Γ", "conduction_bottom_at": "Γ", "least_direct_gap_eV": 3.27, "band_gap_with_spin_orbit_eV": 3.04, "least_direct_gap_with_spin_orbit_eV": 3.04}, "structure": {"cell": {"a": 6.952, "b": 13.97, "c": 15.611, "beta": 93.66}, "sites": [["Sr", "4e", 0, 0, 0.25], ["Sr", "4e", 0, 0.4097, 0.25], ["Sr", "8f", 0.1991, 0.3351, 0.8656], ["Sr", "8f", 0.2405, 0.0954, 0.5403], ["O", "8f", 0.228, 0.4998, 0.836], ["Te", "8f", 0.2202, 0.2024, 0.3452], ["Te", "8f", 0.243, 0.1044, 0.9266]], "relaxed_in": "r²SCAN+rVV10", "starting_structure": "a calculated one from the Alexandria database"}, "ground_state": {"method": "r²SCAN+rVV10", "program": "dft", "energy_above_hull_meV_per_atom": 53, "band_gap_eV": 2.84, "band_gap_with_spin_orbit_eV": 2.63, "magnetic_order": "none"}, "notes_on_the_results": {"notes": ["The remaining notes are on the crystal's structure and ground state.", "The ground state's band edges weren't searched for again with spin–orbit coupling, so its gap with that may be too wide."]}, "run_times": {"this_property": ["HSE06 single point with band energies (24 atoms, 12 k-points, bands at 3 k-points): 33 s on 32 vCPUs (AMD EPYC).", "HSE06 single point (24 atoms, 9 k-points): 17 s on 16 vCPUs (AMD EPYC).", "HSE06+SOC single point (24 atoms, 9 k-points): 72 s on 32 vCPUs (AMD EPYC).", "Together these used 61 vCPU-minutes."]}}